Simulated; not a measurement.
{"formula": "Ta2WRh", "space_group": "P4/mmm", "property": "relaxed structure and formation energy", "method": {"name": "r²SCAN", "program": "dft", "known_error": "On alloys and other crystals with few anions or none in our tests, it missed measured formation enthalpies by 0.05 eV per atom and volumes by 1.5% on average. Its competing phases and elements may have used any of our builds. Put on one zero, their energies agreed within 0.13 meV per atom in nine of ten, but about one magnetic run in fifty ended in another state."}, "notes": ["A learned potential took the relaxation's first steps, and DFT finished it. No distortion of lower symmetry was looked for, except any that an order of spins or orbitals brings, so the crystal may be unstable against one.", "The values with spin–orbit coupling rest on a further run, with no atom moved. All the others leave it out.", "The hull is built from a list of measured and predicted phases of these elements, in the same method. Most of those were relaxed by a learned potential and then loosely by DFT, which in a few left the potential's cell as it was.", "In our tests the cohesive energies of 22 transition metals missed by 0.4 eV per atom on average, and a compound carries its elements' errors in proportion.", "The states at the Fermi level are averaged over about 0.1 eV.", "The formation energy is relative to bcc Ta, bcc W and fcc Rh.", "Our list of phases has no other structure of this formula, so none was compared."], "structure": {"cell": {"a": 3.224, "c": 6.297}, "sites": [["Ta", "2g", 0, 0, 0.2473], ["W", "1c", 0.5, 0.5, 0], ["Rh", "1d", 0.5, 0.5, 0.5]], "relaxed_in": "r²SCAN", "before_relaxation": {"source": "a calculated one from the Alexandria database", "space_group": "P4/mmm", "cell": {"a": 3.24, "c": 6.354}, "sites": [["Ta", "2g", 0, 0, 0.2459], ["W", "1c", 0.5, 0.5, 0], ["Rh", "1d", 0.5, 0.5, 0.5]]}}, "values": {"formation_energy_eV_per_atom": -0.303, "energy_above_hull_meV_per_atom": 30, "cohesive_energy_eV_per_atom": 7.63, "band_gap_eV": 0.0, "states_at_fermi_level_per_eV_per_atom": 0.65, "unenhanced_sommerfeld_coefficient_mJ_per_K2_per_mol_of_atoms": 1.52, "density_g_per_cm3": 16.46, "volume_Å3_per_atom": 16.36, "magnetic_order": "none", "formation_energy_with_spin_orbit_eV_per_atom": -0.303, "band_gap_with_spin_orbit_eV": 0.0, "states_at_fermi_level_with_spin_orbit_per_eV_per_atom": 0.62, "dimensions_of_bonding": 3, "is_polar": false, "nearest_neighbours_Å": {"Ta–W": 2.76, "Ta–Rh": 2.78}, "neighbours": {"Ta": "4 W at 2.76 Å, 4 Rh at 2.78 Å and 6 Ta (1 at 3.11, 1 at 3.18 and 4 at 3.22 Å)", "W": "8 Ta at 2.76 Å, 2 Rh at 3.15 Å and 4 W at 3.22 Å", "Rh": "8 Ta at 2.78 Å, 2 W at 3.15 Å and 4 Rh at 3.22 Å"}, "lowest_mixture_of_other_formulas": [{"formula": "Ta3Rh", "space_group": "Pm-3n", "share_of_atoms": 0.4, "formation_energy_eV_per_atom": -0.364, "structure_is_by_analogy": true}, {"formula": "TaW2", "space_group": "I4/mmm", "share_of_atoms": 0.375, "formation_energy_eV_per_atom": -0.119, "structure_is_from": "OQMD"}, {"formula": "TaRh2", "space_group": "I4_1/amd", "share_of_atoms": 0.225, "formation_energy_eV_per_atom": -0.633, "structure_is_from": "our own calculations"}], "energy_above_that_mixture_meV_per_atom": 30}, "notes_on_the_results": {"notes": ["No lower state came from starting with parallel or opposed spins."]}, "run_times": {"relaxation_and_ground_state": ["The learned potential PET-MAD, first guess at the structure, which DFT may not use (4 atoms): 16 s on 4 vCPUs (AMD EPYC).", "r²SCAN single point, 10 runs: from 5 s (4 atoms, 486 k-points, light settings) to 15 s (8 atoms, 256 k-points, spin-polarised, light settings) on 4 vCPUs (AMD EPYC), summing to 87 s.", "r²SCAN relaxation (4 atoms, 512 k-points, 5 steps): 10 s on 4 vCPUs (AMD EPYC).", "r²SCAN relaxation (4 atoms, 3,150 k-points, 5 steps): 13 s on 16 vCPUs (AMD EPYC).", "r²SCAN single point with band energies (4 atoms, 648 k-points, bands at 306 k-points): 12 s on 4 vCPUs (AMD EPYC).", "r²SCAN single point with density of states (4 atoms, 2,250 k-points): 17 s on 4 vCPUs (AMD EPYC).", "r²SCAN+SOC single point with density of states (4 atoms, 2,250 k-points): 19 s on 16 vCPUs (AMD EPYC).", "Together these used 18 vCPU-minutes."]}}